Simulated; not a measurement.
{"formula": "WMoS4", "space_group": "Cmm2", "property": "point defect", "of": {"defect": "S on W's site"}, "method": {"name": "DD-RSH-CAM supercell at one k-point, with the atoms held where r²SCAN+rVV10 left them after a search in PBEsol, and corrected for its size", "program": "VASP 6.6.1, with our DFT code for the band gap and the permittivities, and pydefect 0.10.1 for the correction", "known_error": "This sort of defect wasn't checked systematically, but donors' levels deeper than 0.1 eV were 0.4 eV from measured ones on average, and anion vacancies' 0.2 eV."}, "notes": ["Charges from +2 to −4 were calculated, in a supercell of 48 atoms whose images lie 9.6 Å apart. There, at one mean-value k-point, away from Γ, VASP relaxed 28 defect structures with PBEsol, and then, with r²SCAN+rVV10, the best at each charge that the defect held. A relaxation stops, often at its first step in the second functional, once it is predicted to gain under 4 meV more in the first or 8 meV in the second, and that gain is counted. One that runs out of steps may have up to 50 meV left. The size correction (after Kumagai and Oba) uses a static permittivity of 5.3 to 14.0 by axis.", "Only the nearest neighbours are listed, so longer bonds may be left out."], "caution": "Some of these results are doubtful; see the notes after them.", "structure": {"cell": {"a": 3.179, "b": 12.644, "c": 5.488}, "sites": [["W", "2a", 0, 0, 0], ["Mo", "2b", 0, 0.5, 0.4978], ["S", "4e", 0, 0.1233, 0.3318], ["S", "4e", 0, 0.3769, 0.833]], "relaxed_in": "r²SCAN+rVV10", "starting_structure": "a calculated one from the Open Quantum Materials Database"}, "values": {"host_band_gap_eV": 1.57, "stable_charges": [0, -1, -2], "transition_levels": [{"charges": "0/-1", "above_valence_band_eV": 0.74, "below_conduction_band_eV": 0.83}, {"charges": "-1/-2", "above_valence_band_eV": 1.42, "below_conduction_band_eV": 0.15}]}, "ground_state": {"method": "r²SCAN+rVV10", "program": "our DFT code", "energy_above_hull_meV_per_atom": 3, "magnetic_order": "none"}, "notes_on_the_results": {"notes": ["VASP then ran DD-RSH-CAM on five of the defect's structures and on the perfect cell, with the atoms held. Those are the states that were stable in r²SCAN or might become so, and the hybrid hasn't tested any other charge. The valence-band top is the perfect cell's highest level, moved by r²SCAN's step from its k-point to the true top, and the gap of 1.6 eV is DD-RSH-CAM's by our DFT code. These values leave out spin–orbit coupling, which narrows the ground state's gap by 0.05 eV. DD-RSH-CAM's share of exact exchange falls from 100% at short range to 9% at long range, which is the inverse of the crystal's electronic permittivity, and is half way between at 0.3 Å. Where a band edge is made of d levels whose shell isn't full, DD-RSH-CAM's gap can be far too wide: by 1 to 3 eV in the monoxides from MnO to NiO (Liu et al., 2020, J. Phys.: Condens. Matter 32, 015502). In our tests it is 0.7 eV too wide in TiO₂, whose shell is empty, and in LiCoO₂, whose cobalt has no moment, it is 6.5 eV where HSE06 gives 4.2.", "As the Fermi level rises through the gap, the defect's charge goes from 0 to −1, then −2. (0/−1) lies 0.74 eV above the valence-band top and 0.83 eV below the conduction-band bottom. (−1/−2) lies 1.42 eV above the valence-band top and 0.15 eV below the conduction-band bottom. No positive state was found to be stable in the gap (though the crossing (+1/0) lies only 0.02 eV inside the valence band).", "Counting from the valence-band top, the study from r²SCAN+rVV10's energies, in HSE06's gap of 1.5 eV, has (0/−1) at 0.75 eV; (−1/−2) at 1.33 eV. That puts (0/−1) 0.78 eV and (−1/−2) 0.20 eV below HSE06's conduction-band bottom.", "At a charge of 0, it has 4 S at 2.28 to 2.32 Å, 1 Mo at 2.61 Å and 1 W at 2.62 Å, where W had 6 S at 2.40 Å (of which 2 S are now 3.07 Å away), and lies 0.8 Å off the site. At a charge of −1, with one unpaired electron and 58% of the atoms' spin on two Mo, it has 4 S at 2.29 to 2.32 Å, 1 Mo at 2.60 Å and 1 W at 2.62 Å, where W had 6 S at 2.40 Å (of which 2 S are now 3.08 Å away), and lies 0.7 Å off the site. At a charge of −2, it has 4 S at 2.30 to 2.33 Å, 1 W at 2.61 Å and 1 Mo at 2.62 Å, where W had 6 S at 2.40 Å (of which 2 S are now 3.06 to 3.09 Å away), and lies 0.7 Å off the site.", "That near the conduction-band bottom, and at so high a charge, (−1/−2) may not lie in the gap at all, given the error of the correction for the cell's size. Not every starting structure settled in the search for a distortion that traps a hole at a charge of −2, so a lower state at a charge of −1 may have been missed.", "The remaining notes are on the crystal's structure and ground state.", "At its size, the gap in r²SCAN+rVV10 is typically 20 to 40% too narrow, by our tests, and can be under half the real one."]}, "run_times": {"this_property": ["Our DFT code, r²SCAN DFPT permittivity and Born charges with their ground state (6 atoms, 160 k-points, further k-points of its own for the field's response): 11 s on 16 vCPUs (AMD EPYC).", "Our DFT code, RPA@r²SCAN dielectric matrix at one q-point with its ground state (6 atoms, 6 k-points, 990 empty bands, 150 eV screening cutoff): 27 s on 16 vCPUs (AMD EPYC).", "Our DFT code, DD-RSH-CAM single point (6 atoms, 162 k-points): 44 s on 16 vCPUs (AMD EPYC).", "Our DFT code, DD-RSH-CAM's screened stand-in single point with band energies (6 atoms, 162 k-points, bands at 3 k-points): 84 s on 16 vCPUs (AMD EPYC).", "Our DFT code, r²SCAN single point, 2 runs (6 atoms): 5 s (120 k-points) and 9 s (360 k-points) on 4 vCPUs (AMD EPYC).", "Our DFT code, r²SCAN single point with band energies, 4 runs (6 atoms): from 6 s (120 k-points, bands at 35 k-points) to 8 s (162 k-points, bands at 4 k-points) on 4 vCPUs (AMD EPYC), summing to 30 s.", "Our DFT code, HSE06 single point with band energies (6 atoms, 162 k-points, bands at 3 k-points): 60 s on 16 vCPUs (AMD EPYC).", "Our DFT code, r²SCAN DFPT Γ-point phonons, permittivity and Born charges with their ground state (6 atoms, 160 k-points, further k-points of its own for the field's response): 25 s on 16 vCPUs (AMD EPYC).", "pydefect, finite-size charge corrections, 33 runs: 2 to 4 s each on 4 vCPUs, summing to 85 s.", "Its runs, timed or not, include those on the perfect crystal, and the semilocal search for the defect's structures."]}}